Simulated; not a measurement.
{"formula": "CaScF5", "space_group": "Immm", "property": "elastic stiffness", "method": {"name": "r²SCAN, from the stresses under strains of about 1% with the atoms relaxed, at 0 K", "program": "dft", "known_error": "In our tests of r²SCAN on semiconductors and insulators without moments, the bulk modulus was typically 6% from the measured one (167 crystals), and the shear modulus 4%, mostly too high (57)."}, "notes": ["The constants are the independent ones, in Voigt's notation, with x along a and y in the plane of a and b.", "The first three moduli are a polycrystal's, as Hill's means of Reuss's and Voigt's bounds, and they give the sound speeds and the Debye temperature. The hydrostatic bulk modulus is a single crystal's, in the limit of zero pressure. The minimum conductivity is Cahill's estimate of what vibrations alone would carry in the same solid fully disordered, at high temperature, and isn't the crystal's.", "An elastically stable crystal can still have unstable vibrations.", "The remaining notes are on the crystal's structure and ground state.", "The gap of a halide in r²SCAN is typically 25 to 35% too narrow, by our tests."], "caution": "Some of these results are doubtful; see the notes after them.", "structure": {"cell": {"a": 3.984, "b": 6.712, "c": 8.342}, "sites": [["Ca", "2a", 0, 0, 0], ["Sc", "2c", 0.5, 0.5, 0], ["F", "2d", 0.5, 0, 0.5], ["F", "4h", 0, 0.3028, 0.5], ["F", "4i", 0, 0, 0.2619]], "relaxed_in": "r²SCAN", "starting_structure": "a calculated one from the Alexandria database"}, "values": {"bulk_modulus_GPa": 75.6, "shear_modulus_GPa": 30.7, "young_modulus_GPa": 81.1, "poisson_ratio": 0.32, "elastically_stable": true, "elastic_constants_GPa": {"C11": 206, "C12": 45.7, "C13": 14.3, "C22": 112, "C23": 8.9, "C33": 257, "C44": 6.6, "C55": 12.9, "C66": 32.7}, "density_g_per_cm3": 2.68, "hydrostatic_bulk_modulus_GPa": 72.1, "bulk_modulus_bounds_GPa": [72.1, 79.2], "shear_modulus_bounds_GPa": [17.2, 44.2], "universal_anisotropy_index": 7.9, "bulk_over_shear_modulus": 2.46, "young_moduli_along_x_y_z_GPa": [187, 102, 255], "linear_compressibilities_along_x_y_z_per_TPa": [2.97, 7.43, 3.47], "longitudinal_sound_speed_km_per_s": 6.59, "transverse_sound_speed_km_per_s": 3.38, "mean_sound_speed_km_per_s": 3.79, "debye_temperature_K": 448, "minimum_lattice_thermal_conductivity_W_per_m_K": 1.2}, "ground_state": {"method": "r²SCAN", "program": "dft", "energy_above_hull_meV_per_atom": 56, "magnetic_order": "none"}, "notes_on_the_results": {"notes": ["The crystal is so anisotropic that its polycrystal's shear modulus, and what follows from that, is only a rough guide."]}, "run_times": {"this_property": ["r²SCAN relaxation in a fixed cell for the elastic constants, 6 runs (7 atoms, 192 k-points): from 6 s to 11 s (both of those: 5 steps) on 16 vCPUs (Intel Xeon), summing to 48 s.", "r²SCAN relaxation in a fixed cell for the elastic constants (7 atoms, 192 k-points, 1 step): 10 s on 4 vCPUs (Intel Xeon).", "Together these used 13 vCPU-minutes."]}}